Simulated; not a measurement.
{"formula": "Y5AuGa2", "space_group": "I4/mcm", "property": "orbital make-up of the electronic states", "method": {"name": "r²SCAN, with Löwdin's projections of the states", "program": "our DFT code", "known_error": "In our tests on 61 crystals, our DFT code and VASP agreed within 0.05 eV on a centre and 1 point on a share nine times in ten, but another choice of orbitals often changes a share by 10 to 60% of itself, and typically moves a centre by 0.1 eV, or by 0.3 for an early metal's d and 0.7 for a metal's p."}, "notes": ["Our DFT code projects the states on free atoms' orbitals, made orthogonal by Löwdin's method, and our own script averages over energy, so counts and shares are approximate.", "A shell's centre is the mean energy of the middle 80% of its filled states, over all its element's atoms, and its marks are the means around their 10% and 90% points. Its count includes its share of the bonds, so a formally empty shell has one too.", "Energies are from the Fermi level, and states are counted down to −12 eV, or −17 for Y 4d, Ga 4s and Ga 4p. A shell may have gaps between its marks, so its centre is a mean and needn't be a level. Weight in a distant band can pull a mark far out, and the centre too.", "Densities of states are of both spins, and are converged to about 5%, except beside narrow peaks and in dips. Those at the Fermi level are averaged over about 0.1 eV, so beside a steep edge they take in its tail.", "The rest of the states lies in shells that aren't named, such as most elements' outer s, or in no orbital, as between the atoms. Most metals' empty p shells aren't projected on, so their neighbours' counts and shares take in part of that weight.", "The d shell of Y is wide enough to take in part of the neighbours' states, so its weight in the filled states and at the Fermi level can be too high.", "These states are calculated without spin–orbit coupling, which would split Au 5d."], "values": {"filled_shells": {"Y 4d": {"electrons_per_atom": 2.0, "centre_eV": -1.57, "lower_mark_eV": -5.1, "upper_mark_eV": -0.2}, "Au 5d": {"electrons_per_atom": 9.5, "centre_eV": -4.79, "lower_mark_eV": -4.9, "upper_mark_eV": -4.7}, "Ga 4s": {"electrons_per_atom": 1.1, "centre_eV": -6.36, "lower_mark_eV": -7.8, "upper_mark_eV": -3.7}, "Ga 4p": {"electrons_per_atom": 2.6, "centre_eV": -1.76, "lower_mark_eV": -4.5, "upper_mark_eV": -0.5}}, "states_at_the_fermi_level_per_eV_per_atom": 0.68, "mean_states_per_eV_per_atom_in_ranges_from_the_fermi_level": {"−1.5 to 0 eV": 0.86, "−0.3 to 0 eV": 0.74, "0 to 0.3 eV": 0.86, "0 to 1.5 eV": 1.03}, "shares_at_the_fermi_level_percent": {"Y 4d": 75, "Ga 4p": 7, "Au 5d": 1, "Ga 4s": 1, "the rest": 17}, "states_at_the_fermi_level_per_eV_per_atom_of_its_element": {"Y 4d": 0.81, "Au 5d": 0.045, "Ga 4s": 0.014, "Ga 4p": 0.19}}, "structure": {"cell": {"a": 7.503, "c": 14.653}, "sites": [["Y", "4c", 0, 0, 0], ["Y", "16l", 0.1723, 0.6723, 0.1464], ["Au", "4a", 0, 0, 0.25], ["Ga", "8h", 0.3795, 0.8795, 0]], "relaxed_in": "r²SCAN", "starting_structure": "a calculated one from the Alexandria database"}, "ground_state": {"method": "r²SCAN", "program": "our DFT code", "energy_above_hull_meV_per_atom": 36, "magnetic_order": "none"}, "notes_on_the_results": {"notes": ["Within 1.5 eV of the Fermi level the density of states, per eV and atom and averaged over about 0.1 eV, is highest (1.25) at +0.75 eV. It stays above half of that from −1.43 to +1.48 eV. Within 1.5 eV of the Fermi level it is lowest (0.54) at the lower end of that range."]}, "run_times": {"this_property": ["Our DFT code, r²SCAN single point with density of states (16 atoms, 6×6×6 k-mesh, 10×10×10 k-mesh for the density of states): 36 s on 16 vCPUs (AMD EPYC)."]}}